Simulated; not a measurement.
{"material": "amorphous SiO₂/largely crystalline HfO₂ with an oxide layer of 50% Al and 50% Ca", "family": "dipole layers between amorphous silica and largely crystalline hafnia", "design": {"dopant": "Ca", "codopant": "Al", "share": 50}, "added_cations_1e14_per_cm2": {"Al": 3.63, "Ca": 3.63}, "method": "Learned potentials made this structure. NEP89 quenched the two films, and PET-MAD relaxed them, and then, with every mass set to 25 u, melted the middle of the stack at 5000 K, held it at 3200 K for 4.5 ps, cooled it to 1400 K in 9 ps and then to 100 K, and relaxed it. r²SCAN at 500 eV (PAW, Γ point, dipole correction) then relaxed it for up to 12 steps, towards 0.12 eV/Å. Atoms tagged 0 stayed where the potentials put them, and those tagged 2 moved as one body. The undoped stacks' and crystalline oxides' values were calculated beforehand in the DFT code, with the same PAW files. A threshold shift is the vacuum step of a blank, which is the same stack with a layer of HfO₂, less this stack's.", "check_against_measurements": "This method missed its check: for six elements, differences between mean shifts were 0.32 V off, where 0.25 was allowed and predicting no change gives 0.44. That supports a large change's direction, and not its size. The other quantities are unchecked. Measured with Al alone, in other stacks: +40 mV for each 10¹⁴/cm² (Suarez-Segovia et al., IEEE Electron Device Letters), and +0.12 V for 0.56 nm of its oxide (Zheng et al., IEEE Transactions on Electron Devices, 2022). No measured shift was compared for Ca.", "limits": "There is no silicon channel, gate metal or fixed charge, and the layer was put at the interface by hand. The potentials have no explicit long-range electrostatics. PET-MAD's energies favour large dipoles more than r²SCAN's do, so it probably exaggerates differences between layers. The slab's free faces can set its gap. The melt's height is fixed by an assumed volume for each oxide, which the added thickness mostly repeats.", "note": "This is one small glass. Its step scatters from glass to glass by 0.6 to 1.2 V, depending on the layer, so only the mean of many is a prediction. A state's shares are as the DFT code divides it among the atoms, and another division would give other shares.", "zero_of_the_shifts": "The blank only adds HfO₂ to HfO₂, which should shift nothing, yet its vacuum step lies 0.26 ± 0.05 V from that of the stack with no layer, for an unknown cause. So the zero of these shifts is unsure by about that much, and those from the blank were mostly more negative than the measured ones.", "threshold_shift_of_all_cells_V": {"mean": -0.407, "standard_error": 0.08, "cells": 128, "mean_from_the_stack_with_no_layer": -0.143}, "r2SCAN": {"vacuum_step_hafnia_less_silica_eV": -1.181, "slab_gap_eV": 4.482, "highest_filled_state_shares": {"Si": 0.0, "O": 0.95, "Hf": 0.05, "Ca": 0.0, "Al": 0.0}, "lowest_empty_state_shares": {"Si": 0.0, "O": 0.39, "Hf": 0.6, "Ca": 0.0, "Al": 0.0}, "threshold_shift_V": -0.42, "largest_force_left_eV_per_angstrom": 0.12, "dopants": {"Al": {"effective_coordination_number": 4.23, "oxygen_bond_angstrom": 1.817, "share_of_its_oxygens_on_Si": 0.47, "share_of_its_oxygens_on_Hf": 0.65}, "Ca": {"effective_coordination_number": 5.46, "oxygen_bond_angstrom": 2.355, "share_of_its_oxygens_on_Si": 0.44, "share_of_its_oxygens_on_Hf": 0.83}}, "Si_O_Si_bridges": 40, "oxygens_on_one_Si": 17, "O_O_bonds": 0}, "structure_from_the_learned_potentials": {"cell_angstrom": [10.5, 10.5, 28.0], "elements": "Si Si Si Si O Si O O O O O O O O Si O Si O O O O Si Si O Si O Si Si O Si O Si O O Si O O Si Si O Si O O O Si O Si O O O O O O O O Si O O O Si O O O O O O Si O O O Si O O O O Hf Hf Hf O O Hf O Hf O Hf O O Hf O O Hf Hf O O Hf Hf O O Hf Hf O O O O Hf O O Hf O Hf O O Hf O O O O O O O Hf O O O O Hf Hf O O O O O Hf Hf O O O O O O O O Hf Hf O Ca O O Al O Al Ca O O O Ca Al Al Ca O O O", "tags": "101101010100101010011001100100000010100100011100110111110010110101011110122222222111122111122121111111221112212121212212111211212211122212122222111111111111111111", "positions_angstrom": [[6.1, 2.259, 11.561], [0.029, 0.477, 6.015], [6.14, 1.371, 15.686], [2.056, 2.244, 9.748], [0.359, 4.674, 5.376], [10.015, 3.597, 10.567], [9.82, 3.483, 7.398], [0.438, 8.803, 12.179], [0.684, 6.24, 7.585], [3.084, 10.011, 12.795], [0.181, 1.954, 5.363], [3.672, 9.9, 7.667], [10.206, 7.357, 9.925], [10.15, 7.222, 5.387], [4.477, 3.884, 9.321], [7.643, 7.976, 5.464], [10.318, 6.061, 8.971], [6.54, 6.491, 7.263], [8.519, 3.264, 5.095], [6.074, 10.345, 9.079], [2.219, 7.928, 10.758], [5.299, 6.483, 8.274], [2.772, 0.63, 7.066], [6.074, 10.262, 14.486], [7.182, 10.385, 10.294], [7.267, 3.893, 7.317], [9.726, 9.904, 8.536], [5.585, 8.783, 14.989], [4.418, 3.445, 7.766], [9.18, 8.419, 5.891], [9.658, 9.838, 5.215], [4.358, 3.107, 6.196], [4.987, 6.878, 5.184], [2.139, 1.494, 8.294], [9.605, 5.435, 15.511], [1.559, 10.446, 6.223], [2.633, 1.4, 10.994], [0.732, 6.16, 5.955], [6.57, 6.749, 5.674], [5.127, 7.96, 8.909], [3.713, 6.039, 5.847], [9.44, 8.628, 7.51], [3.912, 6.239, 7.451], [5.39, 3.034, 10.337], [4.677, 9.506, 8.941], [4.022, 8.654, 15.368], [8.556, 4.02, 8.272], [9.779, 0.637, 7.459], [6.778, 3.104, 12.754], [8.259, 4.487, 15.109], [2.232, 6.563, 5.454], [0.514, 2.394, 10.173], [5.214, 5.343, 9.417], [7.014, 9.418, 11.567], [8.628, 3.327, 9.714], [0.707, 8.452, 10.538], [7.074, 5.351, 5.024], [8.817, 5.601, 8.595], [9.608, 3.71, 12.112], [9.993, 3.36, 5.786], [0.32, 4.898, 9.99], [4.982, 1.206, 12.131], [3.708, 4.437, 5.499], [0.565, 9.681, 9.459], [3.584, 1.677, 6.107], [0.414, 4.548, 15.453], [7.146, 3.866, 5.692], [2.92, 3.639, 9.748], [4.001, 9.84, 10.368], [8.576, 10.069, 9.596], [3.718, 0.378, 11.564], [5.812, 2.971, 5.462], [7.697, 2.769, 19.058], [0.703, 6.586, 22.923], [7.706, 6.586, 22.916], [4.206, 10.467, 21.446], [5.955, 2.632, 22.546], [7.706, 10.469, 21.447], [5.955, 4.102, 21.153], [9.458, 6.631, 20.96], [9.455, 2.631, 22.553], [4.167, 5.589, 15.064], [0.08, 8.326, 14.278], [4.186, 2.643, 18.558], [0.559, 9.38, 17.422], [5.957, 6.63, 20.96], [9.456, 4.103, 21.162], [2.872, 6.874, 15.667], [0.96, 7.746, 16.122], [4.212, 5.437, 19.382], [7.546, 9.423, 17.699], [7.706, 5.217, 21.443], [7.702, 3.779, 22.973], [0.599, 5.333, 19.351], [0.706, 5.219, 21.449], [7.799, 4.066, 17.514], [4.295, 0.254, 19.337], [6.262, 8.322, 18.75], [8.606, 3.023, 13.675], [2.485, 1.489, 18.636], [9.589, 3.105, 17.268], [3.683, 7.226, 17.596], [2.452, 1.383, 20.963], [2.454, 9.355, 21.162], [9.556, 1.655, 18.79], [0.528, 0.143, 19.179], [8.758, 9.531, 14.139], [0.704, 10.469, 21.449], [5.957, 1.379, 20.963], [5.859, 6.418, 18.777], [2.452, 6.634, 20.965], [9.248, 0.304, 17.054], [4.206, 5.218, 21.444], [6.228, 5.382, 17.115], [4.207, 6.584, 22.919], [6.512, 8.317, 16.233], [9.454, 9.354, 21.157], [4.206, 3.777, 22.971], [2.13, 2.398, 16.668], [5.956, 9.352, 21.156], [5.884, 1.644, 18.834], [7.687, 0.198, 19.28], [7.756, 5.572, 19.231], [0.705, 1.337, 22.924], [9.19, 8.358, 17.909], [9.688, 6.665, 18.875], [2.455, 2.631, 22.549], [0.862, 2.687, 18.839], [7.704, 9.028, 22.974], [0.702, 9.029, 22.974], [0.998, 7.789, 18.744], [2.167, 5.088, 17.203], [2.391, 6.246, 18.822], [2.454, 7.882, 22.55], [4.206, 9.026, 22.973], [0.706, 3.779, 22.976], [9.429, 6.719, 14.551], [7.706, 1.336, 22.922], [2.372, 10.342, 17.336], [4.205, 1.335, 22.918], [2.456, 4.104, 21.16], [9.455, 1.382, 20.966], [5.956, 7.88, 22.546], [9.454, 7.88, 22.546], [7.29, 1.369, 10.924], [6.362, 5.939, 14.888], [7.663, 1.53, 15.024], [9.2, 5.741, 17.086], [0.909, 3.656, 17.019], [4.641, 1.783, 15.27], [9.318, 0.508, 15.156], [4.336, 9.298, 17.681], [0.44, 10.045, 15.338], [6.383, 2.726, 16.842], [10.002, 1.78, 14.181], [4.12, 3.733, 16.514], [7.215, 9.369, 13.263], [2.319, 8.484, 12.4], [2.57, 0.783, 15.093], [6.197, 7.92, 13.737], [2.016, 7.546, 13.83], [6.082, 0.352, 17.081]]}, "structure_after_r2SCAN": {"cell_angstrom": [10.5, 10.5, 28.0], "elements": "Si Si Si Si O Si O O O O O O O O Si O Si O O O O Si Si O Si O Si Si O Si O Si O O Si O O Si Si O Si O O O Si O Si O O O O O O O O Si O O O Si O O O O O O Si O O O Si O O O O Hf Hf Hf O O Hf O Hf O Hf O O Hf O O Hf Hf O O Hf Hf O O Hf Hf O O O O Hf O O Hf O Hf O O Hf O O O O O O O Hf O O O O Hf Hf O O O O O Hf Hf O O O O O O O O Hf Hf O Ca O O Al O Al Ca O O O Ca Al Al Ca O O O", "tags": "101101010100101010011001100100000010100100011100110111110010110101011110122222222111122111122121111111221112212121212212111211212211122212122222111111111111111111", "positions_angstrom": [[5.949, 2.181, 11.536], [0.029, 0.477, 6.015], [5.899, 0.774, 15.254], [2.042, 2.189, 9.762], [0.359, 4.674, 5.376], [9.986, 3.538, 10.538], [9.82, 3.483, 7.398], [0.472, 8.676, 12.037], [0.684, 6.24, 7.585], [3.017, 9.758, 12.684], [0.181, 1.954, 5.363], [3.672, 9.9, 7.667], [10.17, 7.352, 9.859], [10.15, 7.222, 5.387], [4.467, 3.858, 9.312], [7.643, 7.976, 5.464], [10.319, 6.032, 8.96], [6.54, 6.491, 7.263], [8.519, 3.264, 5.095], [6.06, 10.44, 9.043], [2.235, 7.817, 10.563], [5.299, 6.483, 8.274], [2.772, 0.63, 7.066], [5.848, 9.638, 14.11], [7.164, 10.368, 10.258], [7.267, 3.893, 7.317], [9.726, 9.904, 8.536], [5.437, 8.114, 14.583], [4.418, 3.445, 7.766], [9.18, 8.419, 5.891], [9.658, 9.838, 5.215], [4.358, 3.107, 6.196], [4.987, 6.878, 5.184], [2.139, 1.494, 8.294], [9.407, 4.91, 15.089], [1.559, 10.446, 6.223], [2.518, 1.262, 10.995], [0.732, 6.16, 5.955], [6.57, 6.749, 5.674], [5.191, 7.981, 8.865], [3.713, 6.039, 5.847], [9.44, 8.628, 7.51], [3.912, 6.239, 7.451], [5.414, 2.914, 10.212], [4.705, 9.513, 8.9], [3.886, 7.94, 14.938], [8.556, 4.02, 8.272], [9.779, 0.637, 7.459], [6.486, 3.141, 12.707], [8.069, 3.927, 14.773], [2.232, 6.563, 5.454], [0.49, 2.361, 10.117], [5.188, 5.33, 9.424], [6.902, 9.192, 11.294], [8.592, 3.287, 9.69], [0.742, 8.402, 10.413], [7.074, 5.351, 5.024], [8.817, 5.601, 8.595], [9.533, 3.519, 12.068], [9.993, 3.36, 5.786], [0.277, 4.872, 10.012], [4.856, 1.111, 12.062], [3.708, 4.437, 5.499], [0.587, 9.67, 9.401], [3.584, 1.677, 6.107], [0.202, 3.995, 15.041], [7.146, 3.866, 5.692], [2.935, 3.572, 9.809], [3.988, 9.772, 10.306], [8.598, 10.187, 9.6], [3.62, 0.23, 11.526], [5.812, 2.971, 5.462], [7.449, 2.214, 18.603], [0.448, 5.998, 22.465], [7.451, 5.998, 22.458], [3.95, 9.879, 20.988], [5.7, 2.044, 22.088], [7.45, 9.881, 20.989], [5.7, 3.514, 20.696], [9.202, 6.043, 20.503], [9.199, 2.043, 22.095], [3.889, 4.928, 14.563], [-0.071, 7.786, 13.933], [3.975, 2.078, 18.143], [0.343, 8.826, 17.052], [5.701, 6.042, 20.502], [9.201, 3.515, 20.704], [2.663, 6.223, 15.258], [0.768, 7.174, 15.725], [3.967, 4.843, 18.931], [7.312, 8.84, 17.285], [7.451, 4.629, 20.985], [7.446, 3.191, 22.516], [0.364, 4.76, 18.879], [0.45, 4.631, 20.991], [7.552, 3.54, 17.049], [4.043, -0.324, 18.886], [5.993, 7.752, 18.297], [8.458, 2.483, 13.366], [2.269, 0.939, 18.222], [9.366, 2.58, 16.861], [3.505, 6.633, 17.175], [2.197, 0.795, 20.506], [2.199, 8.767, 20.704], [9.303, 1.113, 18.354], [0.277, -0.429, 18.757], [8.588, 8.966, 13.796], [0.448, 9.881, 20.991], [5.702, 0.791, 20.505], [5.584, 5.844, 18.271], [2.196, 6.046, 20.507], [8.978, -0.219, 16.638], [3.95, 4.63, 20.987], [5.951, 4.792, 16.614], [3.952, 5.996, 22.461], [6.409, 7.728, 15.803], [9.199, 8.766, 20.699], [3.951, 3.189, 22.514], [1.913, 1.9, 16.297], [5.701, 8.764, 20.698], [5.673, 1.067, 18.39], [7.418, -0.367, 18.851], [7.495, 5.006, 18.751], [0.449, 0.749, 22.466], [8.982, 7.83, 17.536], [9.455, 6.108, 18.436], [2.2, 2.043, 22.091], [0.619, 2.109, 18.435], [7.448, 8.44, 22.516], [0.447, 8.441, 22.516], [0.787, 7.226, 18.325], [1.951, 4.561, 16.746], [2.165, 5.685, 18.388], [2.199, 7.294, 22.092], [3.951, 8.438, 22.515], [0.45, 3.191, 22.518], [9.286, 6.15, 14.073], [7.45, 0.748, 22.465], [2.141, 9.811, 16.915], [3.949, 0.747, 22.46], [2.2, 3.516, 20.702], [9.199, 0.794, 20.509], [5.7, 7.292, 22.088], [9.199, 7.292, 22.089], [7.253, 1.266, 11.139], [6.058, 5.076, 14.085], [7.413, 0.953, 14.526], [8.995, 5.23, 16.651], [0.67, 3.131, 16.628], [4.388, 1.185, 14.882], [9.105, -0.06, 14.782], [4.091, 8.743, 17.211], [0.226, 9.499, 15.008], [6.177, 2.133, 16.378], [9.845, 1.246, 13.886], [3.935, 3.15, 16.096], [7.054, 8.828, 12.946], [2.309, 8.203, 12.258], [2.205, 0.36, 14.727], [6.066, 7.323, 13.29], [1.872, 7.032, 13.451], [5.859, -0.233, 16.65]]}, "run_times": ["melt and quench of 2 cells with the learned potential PET-MAD, 64 runs (162 atoms): 1,917 to 4,628 s each on 4 vCPUs (AMD EPYC, Intel Xeon).", "r²SCAN relaxation, 128 runs (162 atoms): 103 to 1,247 s each on 16 vCPUs (AMD EPYC, Intel Xeon).", "HSE06 single point, 4 runs (162 atoms): 404 to 486 s each on 16 vCPUs (AMD EPYC)."]}